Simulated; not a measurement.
{"formula": "Rb3CuF7", "space_group": "P4/mbm", "property": "relaxed structure and formation energy", "method": {"name": "r²SCAN", "program": "dft", "known_error": "On oxides and halides in our tests, it missed measured formation enthalpies by 0.07 eV per atom and volumes by 1% on average. Its competing phases and elements may have used any of our builds. Put on one zero, their energies agreed within 0.13 meV per atom in nine of ten, but about one magnetic run in fifty ended in another state."}, "notes": ["A learned potential took the relaxation's first steps, and DFT finished it. No distortion of lower symmetry was looked for, except any that an order of spins or orbitals brings, so the crystal may be unstable against one.", "The hull is built from a list of measured and predicted phases of these elements, in the same method. Most of those were relaxed by a learned potential and then loosely by DFT, which in a few left the potential's cell as it was.", "In our tests the cohesive energies of 22 transition metals missed by 0.4 eV per atom on average, and a compound carries its elements' errors in proportion.", "The states at the Fermi level are averaged over about 0.1 eV.", "A label such as Rb1 counts that element's sites, in the structure's order.", "The formation energy is relative to bcc Rb, fcc Cu and F₂ molecules.", "Our list of phases has no other structure of this formula, so none was compared.", "Without a U, r²SCAN can turn an insulating oxide or halide with moments into a metal.", "r²SCAN can give a metal moments that are too large, or that the real one lacks, and can choose the wrong order."], "caution": "Some of these results are doubtful; see the notes after them.", "structure": {"cell": {"a": 7.869, "c": 5.973}, "sites": [["Rb", "2a", 0, 0, 0], ["Rb", "4h", 0.1835, 0.6835, 0.5], ["Cu", "2d", 0, 0.5, 0], ["F", "2b", 0, 0, 0.5], ["F", "4g", 0.1589, 0.6589, 0], ["F", "8k", 0.3829, 0.8829, 0.2223]], "relaxed_in": "r²SCAN", "before_relaxation": {"source": "a calculated one from the Alexandria database", "space_group": "P4/mbm", "cell": {"a": 8.08, "c": 6.038}, "sites": [["Rb", "2a", 0, 0, 0], ["Rb", "4h", 0.1846, 0.6846, 0.5], ["Cu", "2d", 0, 0.5, 0], ["F", "2b", 0, 0, 0.5], ["F", "4g", 0.1596, 0.6596, 0], ["F", "8k", 0.3844, 0.8844, 0.2254]]}}, "values": {"formation_energy_eV_per_atom": -2.334, "energy_above_hull_meV_per_atom": 7, "cohesive_energy_eV_per_atom": 3.45, "band_gap_eV": 0.0, "states_at_fermi_level_per_eV_per_atom": 0.59, "unenhanced_sommerfeld_coefficient_mJ_per_K2_per_mol_of_atoms": 1.39, "density_g_per_cm3": 4.07, "volume_Å3_per_atom": 16.81, "magnetic_order": "ferrimagnetic", "kind_of_order_is_decided_in_this_method": false, "net_moment_μB_per_formula_unit": 0.12, "dimensions_of_bonding": 3, "is_polar": false, "nearest_neighbours_Å": {"Cu–F": 1.77, "Rb–F": 2.77}, "neighbours": {"Rb1": "14 F (4 at 2.96, 2 at 2.99 and 8 at 3.42 Å)", "Rb2": "10 F at 2.77 to 3.00 Å", "Cu": "6 F (2 at 1.77 and 4 at 1.86 Å) [CuF₆ octahedron]", "F1": "6 Rb (4 at 2.88 and 2 at 2.99 Å)", "F2": "1 Cu at 1.77 Å and 4 Rb (2 at 2.96 and 2 at 3.00 Å)", "F3": "1 Cu at 1.86 Å and 5 Rb (1 at 2.77, 2 at 2.94 and 2 at 3.42 Å)"}, "shortest_distances_of_other_pairs_Å": {"Rb–Cu": 3.62}, "lowest_mixture_of_other_formulas": [{"formula": "Rb3CuF6", "space_group": "I4/m", "share_of_atoms": 0.455, "formation_energy_eV_per_atom": -2.548, "structure_is_from": "Alexandria"}, {"formula": "Rb2CuF6", "space_group": "I4/mmm", "share_of_atoms": 0.409, "formation_energy_eV_per_atom": -2.212, "structure_is_from": "the Materials Project"}, {"formula": "RbF2", "space_group": "I4/mmm", "share_of_atoms": 0.136, "formation_energy_eV_per_atom": -2.038, "structure_is_from": "Alexandria"}], "energy_above_that_mixture_meV_per_atom": 7}, "notes_on_the_results": {"notes": ["The relaxed crystal is itself among the listed phases, one from Alexandria.", "The magnetic order is undecided, since the lowest states are too close to rank with confidence.", "Any gap is under 0.05 eV. Its Fermi level lies less than 0.1 eV below a gap of about 0.8 eV, with 2 holes between them for every 22 atoms."]}, "run_times": {"relaxation_and_ground_state": ["The learned potential PET-MAD, first guess at the structure, which DFT may not use (22 atoms): 13 s on 4 vCPUs (AMD EPYC).", "r²SCAN single point, 5 runs (spin-polarised): from 15 s (22 atoms, 24 k-points) to 1.7 min (22 atoms, 250 k-points) on 4 vCPUs, summing to 3.9 min.", "r²SCAN relaxation (22 atoms, 175 k-points, spin-polarised, 5 steps): 4 s on one H100 GPU.", "r²SCAN single point, 4 runs (22 atoms, light settings): from 16 s (48 k-points) to 54 s (48 k-points, spin-polarised) on 4 vCPUs (Intel Xeon), summing to 2.5 min.", "r²SCAN single point, 3 runs (spin-polarised): from 10 s (44 atoms, 24 k-points, light settings) to 26 s (22 atoms, 250 k-points) on 16 vCPUs (AMD EPYC), summing to 58 s.", "r²SCAN single point with band energies, 2 runs (22 atoms, 250 k-points, spin-polarised): 33 s (bands at 50 k-points) and 43 s (bands at 138 k-points) on 16 vCPUs (AMD EPYC).", "Together these used 62 vCPU-minutes and 4 s of an H100."]}}